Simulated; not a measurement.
{"series": "Core levels after adsorption of CF3COOH on bare silicides and aluminides", "what_changes": "the compound", "about": "These values are gathered from the members' own records, and the series may have further members that aren't given here. A pair of members is compared in the methods that have both. The methods disagree on it if two put it in opposite orders, each by more than any stated margin, and it's otherwise too close to tell if one is within that margin. Signs are counted likewise. A percentage is null where the mean size is within the margin. Agreement between methods doesn't show that they're right.", "quantities": [{"quantity": "O 1s binding energy from the Fermi level, in eV", "methods_and_checks": ["Plane-wave PAW DFT in VASP 6.6.1, as the difference of total energies with and without a core hole, corrected on a surface for the hole's periodic images. Each functional takes the same structure, which r²SCAN+rVV10 in our DFT code relaxed, mostly from a learned potential's proposal. Each element's binding energies are tied to one measured line, so the functionals' agreement on their size shows little, and it's their changes between members that test them. The runs have a frozen core, and on our test molecules r²SCAN's 2p shifts of Al, Si, P and S were on average 6 to 7% larger than all-electron PySCF's, by up to 0.6 eV, and some metals' were off by as large a share or more. A small shift whose initial- and final-state parts nearly cancel can be off by a larger one. A member with unlike atoms of an element gives the sort that its note names. Unless the quantity names an element, that atom can be of another element from one member to the next, as the one that binds comes first. Outside metals each face has its own zero, its vacuum level, so a change of binding energy between faces includes that of their potentials, and spectra wouldn't show it as it stands. Members can differ in their site and coverage, and their own records have the known errors."], "members": [{"member": "bare C54-TiSi₂(001)", "note": "1s of O in CF3COOH, bonded to C, and to Si and Ti of the surface; its sort is unchecked against measurements", "r²SCAN": 532.34, "RPBE": 532.23, "PBEsol": 532.41}, {"member": "bare CoSi₂(111), ending in a Si–Co–Si trilayer", "note": "1s of O in CF3COOH, bonded to C, and to Si of the surface; its sort is unchecked against measurements", "r²SCAN": 531.88, "RPBE": 531.81, "PBEsol": 531.97}, {"member": "bare NiSi(010), in the setting Pnma, whose b is the shortest axis", "note": "1s of O in CF3COOH, bonded to C, and to Si of the surface; its sort is unchecked against measurements", "r²SCAN": 531.9, "RPBE": 531.84, "PBEsol": 532.0}, {"member": "bare NiAl(110)", "note": "1s of O in CF3COOH, bonded to C, and to Al of the surface; its sort is unchecked against measurements", "r²SCAN": 530.79, "RPBE": 530.79, "PBEsol": 530.95}, {"member": "bare RuAl(110)", "note": "1s of O in CF3COOH, bonded to C, and to Al and Ru of the surface; its sort is unchecked against measurements", "r²SCAN": 531.39, "RPBE": 531.38, "PBEsol": 531.56}], "agreement": {"margin": 0.1, "all methods": {"on_each_member's_sign": {"agree": 5, "disagree": 0}, "on_each_pair's_order": {"agree": 9, "disagree": 0, "too_close_to_tell": 1}}, "RPBE against r²SCAN": {"on_each_member's_sign": {"agree": 5, "disagree": 0}, "on_each_pair's_order": {"agree": 9, "disagree": 0, "too_close_to_tell": 1}, "mean_difference": -0.05, "mean_absolute_difference_as_percent_of_the_mean_size": 0.0, "mean_absolute_difference_in_changes_between_members_as_percent_of_their_mean_size": 7.8}, "PBEsol against r²SCAN": {"on_each_member's_sign": {"agree": 5, "disagree": 0}, "on_each_pair's_order": {"agree": 9, "disagree": 0, "too_close_to_tell": 1}, "mean_difference": 0.118, "mean_absolute_difference_as_percent_of_the_mean_size": 0.0, "mean_absolute_difference_in_changes_between_members_as_percent_of_their_mean_size": 7.5}}}, {"quantity": "shift from free CF3COOH's O bonded to C, in eV", "methods_and_checks": ["Plane-wave PAW DFT in VASP 6.6.1, as the difference of total energies with and without a core hole, corrected on a surface for the hole's periodic images. Each functional takes the same structure, which r²SCAN+rVV10 in our DFT code relaxed, mostly from a learned potential's proposal. Each element's binding energies are tied to one measured line, so the functionals' agreement on their size shows little, and it's their changes between members that test them. The runs have a frozen core, and on our test molecules r²SCAN's 2p shifts of Al, Si, P and S were on average 6 to 7% larger than all-electron PySCF's, by up to 0.6 eV, and some metals' were off by as large a share or more. A small shift whose initial- and final-state parts nearly cancel can be off by a larger one. A member with unlike atoms of an element gives the sort that its note names. Unless the quantity names an element, that atom can be of another element from one member to the next, as the one that binds comes first. Outside metals each face has its own zero, its vacuum level, so a change of binding energy between faces includes that of their potentials, and spectra wouldn't show it as it stands. Members can differ in their site and coverage, and their own records have the known errors."], "members": [{"member": "bare C54-TiSi₂(001)", "note": "1s of O in CF3COOH, bonded to C, and to Si and Ti of the surface; counted from free CF3COOH's O bonded to C; its sort is unchecked against measurements", "RPBE": -3.39, "PBEsol": -3.23}, {"member": "bare CoSi₂(111), ending in a Si–Co–Si trilayer", "note": "1s of O in CF3COOH, bonded to C, and to Si of the surface; counted from free CF3COOH's O bonded to C; its sort is unchecked against measurements", "RPBE": -2.41, "PBEsol": -2.31}, {"member": "bare NiSi(010), in the setting Pnma, whose b is the shortest axis", "note": "1s of O in CF3COOH, bonded to C, and to Si of the surface; counted from free CF3COOH's O bonded to C; its sort is unchecked against measurements", "RPBE": -2.9, "PBEsol": -2.75}, {"member": "bare NiAl(110)", "note": "1s of O in CF3COOH, bonded to C, and to Al of the surface; counted from free CF3COOH's O bonded to C; its sort is unchecked against measurements", "RPBE": -3.87, "PBEsol": -3.72}, {"member": "bare RuAl(110)", "note": "1s of O in CF3COOH, bonded to C, and to Al and Ru of the surface; counted from free CF3COOH's O bonded to C; its sort is unchecked against measurements", "RPBE": -3.32, "PBEsol": -3.13}]}, {"quantity": "C 1s binding energy from the Fermi level, in eV", "methods_and_checks": ["Plane-wave PAW DFT in VASP 6.6.1, as the difference of total energies with and without a core hole, corrected on a surface for the hole's periodic images. Each functional takes the same structure, which r²SCAN+rVV10 in our DFT code relaxed, mostly from a learned potential's proposal. Each element's binding energies are tied to one measured line, so the functionals' agreement on their size shows little, and it's their changes between members that test them. The runs have a frozen core, and on our test molecules r²SCAN's 2p shifts of Al, Si, P and S were on average 6 to 7% larger than all-electron PySCF's, by up to 0.6 eV, and some metals' were off by as large a share or more. A small shift whose initial- and final-state parts nearly cancel can be off by a larger one. A member with unlike atoms of an element gives the sort that its note names. Unless the quantity names an element, that atom can be of another element from one member to the next, as the one that binds comes first. Outside metals each face has its own zero, its vacuum level, so a change of binding energy between faces includes that of their potentials, and spectra wouldn't show it as it stands. Members can differ in their site and coverage, and their own records have the known errors."], "members": [{"member": "bare C54-TiSi₂(001)", "note": "1s of C in CF3COOH, bonded to 2 O and C, and to Si of the surface; its sort is unchecked against measurements", "r²SCAN": 287.72, "RPBE": 287.58, "PBEsol": 287.7}, {"member": "bare CoSi₂(111), ending in a Si–Co–Si trilayer", "note": "1s of C in CF3COOH, bonded to 2 O and C, and to Si of the surface; its sort is unchecked against measurements", "r²SCAN": 287.25, "RPBE": 287.11, "PBEsol": 287.26}, {"member": "bare NiSi(010), in the setting Pnma, whose b is the shortest axis", "note": "1s of C in CF3COOH, bonded to 2 O and C, and to Si of the surface; its sort is unchecked against measurements", "r²SCAN": 287.3, "RPBE": 287.19, "PBEsol": 287.32}, {"member": "bare NiAl(110)", "note": "1s of C in CF3COOH, bonded to 2 O and C, and to Ni of the surface; its sort is unchecked against measurements", "r²SCAN": 286.67, "RPBE": 286.61, "PBEsol": 286.77}, {"member": "bare RuAl(110)", "note": "1s of C in CF3COOH, bonded to 2 O and C, and to Ru of the surface; its sort is unchecked against measurements", "r²SCAN": 286.96, "RPBE": 286.9, "PBEsol": 287.06}], "agreement": {"margin": 0.1, "all methods": {"on_each_member's_sign": {"agree": 5, "disagree": 0}, "on_each_pair's_order": {"agree": 9, "disagree": 0, "too_close_to_tell": 1}}, "RPBE against r²SCAN": {"on_each_member's_sign": {"agree": 5, "disagree": 0}, "on_each_pair's_order": {"agree": 9, "disagree": 0, "too_close_to_tell": 1}, "mean_difference": -0.102, "mean_absolute_difference_as_percent_of_the_mean_size": 0.0, "mean_absolute_difference_in_changes_between_members_as_percent_of_their_mean_size": 9.8}, "PBEsol against r²SCAN": {"on_each_member's_sign": {"agree": 5, "disagree": 0}, "on_each_pair's_order": {"agree": 9, "disagree": 0, "too_close_to_tell": 1}, "mean_difference": 0.042, "mean_absolute_difference_as_percent_of_the_mean_size": 0.0, "mean_absolute_difference_in_changes_between_members_as_percent_of_their_mean_size": 13.5}}}, {"quantity": "shift from free CF3COOH's C bonded to 2 O and C, in eV", "methods_and_checks": ["Plane-wave PAW DFT in VASP 6.6.1, as the difference of total energies with and without a core hole, corrected on a surface for the hole's periodic images. Each functional takes the same structure, which r²SCAN+rVV10 in our DFT code relaxed, mostly from a learned potential's proposal. Each element's binding energies are tied to one measured line, so the functionals' agreement on their size shows little, and it's their changes between members that test them. The runs have a frozen core, and on our test molecules r²SCAN's 2p shifts of Al, Si, P and S were on average 6 to 7% larger than all-electron PySCF's, by up to 0.6 eV, and some metals' were off by as large a share or more. A small shift whose initial- and final-state parts nearly cancel can be off by a larger one. A member with unlike atoms of an element gives the sort that its note names. Unless the quantity names an element, that atom can be of another element from one member to the next, as the one that binds comes first. Outside metals each face has its own zero, its vacuum level, so a change of binding energy between faces includes that of their potentials, and spectra wouldn't show it as it stands. Members can differ in their site and coverage, and their own records have the known errors."], "members": [{"member": "bare C54-TiSi₂(001)", "note": "1s of C in CF3COOH, bonded to 2 O and C, and to Si of the surface; counted from free CF3COOH's C bonded to 2 O and C; its sort is unchecked against measurements", "r²SCAN": -4.92, "RPBE": -4.78, "PBEsol": -4.69}, {"member": "bare CoSi₂(111), ending in a Si–Co–Si trilayer", "note": "1s of C in CF3COOH, bonded to 2 O and C, and to Si of the surface; counted from free CF3COOH's C bonded to 2 O and C; its sort is unchecked against measurements", "r²SCAN": -3.86, "PBEsol": -3.79}, {"member": "bare NiSi(010), in the setting Pnma, whose b is the shortest axis", "note": "1s of C in CF3COOH, bonded to 2 O and C, and to Si of the surface; counted from free CF3COOH's C bonded to 2 O and C; its sort is unchecked against measurements", "r²SCAN": -4.38, "RPBE": -4.29, "PBEsol": -4.19}, {"member": "bare NiAl(110)", "note": "1s of C in CF3COOH, bonded to 2 O and C, and to Ni of the surface; counted from free CF3COOH's C bonded to 2 O and C; its sort is unchecked against measurements", "r²SCAN": -4.91, "RPBE": -4.79, "PBEsol": -4.66}, {"member": "bare RuAl(110)", "note": "1s of C in CF3COOH, bonded to 2 O and C, and to Ru of the surface; counted from free CF3COOH's C bonded to 2 O and C; its sort is unchecked against measurements", "r²SCAN": -4.7, "RPBE": -4.53, "PBEsol": -4.39}]}, {"quantity": "F 1s binding energy from the Fermi level, in eV", "methods_and_checks": ["Plane-wave PAW DFT in VASP 6.6.1, as the difference of total energies with and without a core hole, corrected on a surface for the hole's periodic images. Each functional takes the same structure, which r²SCAN+rVV10 in our DFT code relaxed, mostly from a learned potential's proposal. Each element's binding energies are tied to one measured line, so the functionals' agreement on their size shows little, and it's their changes between members that test them. The runs have a frozen core, and on our test molecules r²SCAN's 2p shifts of Al, Si, P and S were on average 6 to 7% larger than all-electron PySCF's, by up to 0.6 eV, and some metals' were off by as large a share or more. A small shift whose initial- and final-state parts nearly cancel can be off by a larger one. A member with unlike atoms of an element gives the sort that its note names. Unless the quantity names an element, that atom can be of another element from one member to the next, as the one that binds comes first. Outside metals each face has its own zero, its vacuum level, so a change of binding energy between faces includes that of their potentials, and spectra wouldn't show it as it stands. Members can differ in their site and coverage, and their own records have the known errors."], "members": [{"member": "bare C54-TiSi₂(001)", "note": "1s of F in CF3COOH, bonded to C; its sort is unchecked against measurements", "r²SCAN": 688.57, "RPBE": 688.42, "PBEsol": 688.43}, {"member": "bare CoSi₂(111), ending in a Si–Co–Si trilayer", "note": "1s of F in CF3COOH, bonded to C; its sort is unchecked against measurements", "r²SCAN": 687.86, "RPBE": 687.79, "PBEsol": 687.82}, {"member": "bare NiSi(010), in the setting Pnma, whose b is the shortest axis", "note": "1s of F in CF3COOH, bonded to C; its sort is unchecked against measurements", "r²SCAN": 687.75, "RPBE": 687.68, "PBEsol": 687.69}, {"member": "bare NiAl(110)", "note": "1s of F in CF3COOH, bonded to C; its sort is unchecked against measurements", "r²SCAN": 687.48, "RPBE": 687.43, "PBEsol": 687.47}, {"member": "bare RuAl(110)", "note": "1s of F in CF3COOH, bonded to C; its sort is unchecked against measurements", "r²SCAN": 687.78, "RPBE": 687.71, "PBEsol": 687.73}], "agreement": {"margin": 0.1, "all methods": {"on_each_member's_sign": {"agree": 5, "disagree": 0}, "on_each_pair's_order": {"agree": 8, "disagree": 0, "too_close_to_tell": 2}}, "RPBE against r²SCAN": {"on_each_member's_sign": {"agree": 5, "disagree": 0}, "on_each_pair's_order": {"agree": 8, "disagree": 0, "too_close_to_tell": 2}, "mean_difference": -0.082, "mean_absolute_difference_as_percent_of_the_mean_size": 0.0, "mean_absolute_difference_in_changes_between_members_as_percent_of_their_mean_size": 8.7}, "PBEsol against r²SCAN": {"on_each_member's_sign": {"agree": 5, "disagree": 0}, "on_each_pair's_order": {"agree": 8, "disagree": 0, "too_close_to_tell": 2}, "mean_difference": -0.06, "mean_absolute_difference_as_percent_of_the_mean_size": 0.0, "mean_absolute_difference_in_changes_between_members_as_percent_of_their_mean_size": 12.2}}}, {"quantity": "shift from free CF3COOH's F bonded to C, in eV", "methods_and_checks": ["Plane-wave PAW DFT in VASP 6.6.1, as the difference of total energies with and without a core hole, corrected on a surface for the hole's periodic images. Each functional takes the same structure, which r²SCAN+rVV10 in our DFT code relaxed, mostly from a learned potential's proposal. Each element's binding energies are tied to one measured line, so the functionals' agreement on their size shows little, and it's their changes between members that test them. The runs have a frozen core, and on our test molecules r²SCAN's 2p shifts of Al, Si, P and S were on average 6 to 7% larger than all-electron PySCF's, by up to 0.6 eV, and some metals' were off by as large a share or more. A small shift whose initial- and final-state parts nearly cancel can be off by a larger one. A member with unlike atoms of an element gives the sort that its note names. Unless the quantity names an element, that atom can be of another element from one member to the next, as the one that binds comes first. Outside metals each face has its own zero, its vacuum level, so a change of binding energy between faces includes that of their potentials, and spectra wouldn't show it as it stands. Members can differ in their site and coverage, and their own records have the known errors."], "members": [{"member": "bare C54-TiSi₂(001)", "note": "1s of F in CF3COOH, bonded to C; counted from free CF3COOH's F bonded to C; its sort is unchecked against measurements", "r²SCAN": -2.24, "PBEsol": -2.27}, {"member": "bare CoSi₂(111), ending in a Si–Co–Si trilayer", "note": "1s of F in CF3COOH, bonded to C; counted from free CF3COOH's F bonded to C; its sort is unchecked against measurements", "r²SCAN": -1.43, "RPBE": -1.51, "PBEsol": -1.52}, {"member": "bare NiSi(010), in the setting Pnma, whose b is the shortest axis", "note": "1s of F in CF3COOH, bonded to C; counted from free CF3COOH's F bonded to C; its sort is unchecked against measurements", "r²SCAN": -2.1, "RPBE": -2.14, "PBEsol": -2.12}, {"member": "bare NiAl(110)", "note": "1s of F in CF3COOH, bonded to C; counted from free CF3COOH's F bonded to C; its sort is unchecked against measurements", "r²SCAN": -2.26, "RPBE": -2.32, "PBEsol": -2.26}, {"member": "bare RuAl(110)", "note": "1s of F in CF3COOH, bonded to C; counted from free CF3COOH's F bonded to C; its sort is unchecked against measurements", "r²SCAN": -2.05, "RPBE": -2.07, "PBEsol": -2.01}]}, {"quantity": "shift from free CF3COOH's O bonded to H and C, in eV", "methods_and_checks": ["Plane-wave PAW DFT in VASP 6.6.1, as the difference of total energies with and without a core hole, corrected on a surface for the hole's periodic images. Each functional takes the same structure, which r²SCAN+rVV10 in our DFT code relaxed, mostly from a learned potential's proposal. Each element's binding energies are tied to one measured line, so the functionals' agreement on their size shows little, and it's their changes between members that test them. The runs have a frozen core, and on our test molecules r²SCAN's 2p shifts of Al, Si, P and S were on average 6 to 7% larger than all-electron PySCF's, by up to 0.6 eV, and some metals' were off by as large a share or more. A small shift whose initial- and final-state parts nearly cancel can be off by a larger one. A member with unlike atoms of an element gives the sort that its note names. Unless the quantity names an element, that atom can be of another element from one member to the next, as the one that binds comes first. Outside metals each face has its own zero, its vacuum level, so a change of binding energy between faces includes that of their potentials, and spectra wouldn't show it as it stands. Members can differ in their site and coverage, and their own records have the known errors."], "members": [{"member": "bare C54-TiSi₂(001)", "note": "1s of O in CF3COOH, bonded to H and C, and to Ti of the surface; counted from free CF3COOH's O bonded to H and C; its sort is unchecked against measurements", "r²SCAN": -3.35, "RPBE": -3.4, "PBEsol": -3.28}, {"member": "bare CoSi₂(111), ending in a Si–Co–Si trilayer", "note": "1s of O in CF3COOH, bonded to H and C, and to Si of the surface; counted from free CF3COOH's O bonded to H and C; its sort is unchecked against measurements", "r²SCAN": -2.41, "RPBE": -2.55, "PBEsol": -2.46}, {"member": "bare NiSi(010), in the setting Pnma, whose b is the shortest axis", "note": "1s of O in CF3COOH, bonded to H and C, and to Ni of the surface; counted from free CF3COOH's O bonded to H and C; its sort is unchecked against measurements", "r²SCAN": -3.47, "RPBE": -3.5, "PBEsol": -3.38}, {"member": "bare NiAl(110)", "note": "1s of O in CF3COOH, bonded to H and C, and to Al of the surface; counted from free CF3COOH's O bonded to H and C; its sort is unchecked against measurements", "r²SCAN": -3.6, "RPBE": -3.65, "PBEsol": -3.51}, {"member": "bare RuAl(110)", "note": "1s of O in CF3COOH, bonded to H and C, and to Ru of the surface; counted from free CF3COOH's O bonded to H and C; its sort is unchecked against measurements", "r²SCAN": -3.22, "RPBE": -3.23, "PBEsol": -3.06}], "agreement": {"margin": 0.1, "all methods": {"on_each_member's_sign": {"agree": 5, "disagree": 0}, "on_each_pair's_order": {"agree": 9, "disagree": 0, "too_close_to_tell": 1}}, "RPBE against r²SCAN": {"on_each_member's_sign": {"agree": 5, "disagree": 0}, "on_each_pair's_order": {"agree": 9, "disagree": 0, "too_close_to_tell": 1}, "mean_difference": -0.056, "mean_absolute_difference_as_percent_of_the_mean_size": 1.7, "mean_absolute_difference_in_changes_between_members_as_percent_of_their_mean_size": 10.6}, "PBEsol against r²SCAN": {"on_each_member's_sign": {"agree": 5, "disagree": 0}, "on_each_pair's_order": {"agree": 9, "disagree": 0, "too_close_to_tell": 1}, "mean_difference": 0.072, "mean_absolute_difference_as_percent_of_the_mean_size": 2.9, "mean_absolute_difference_in_changes_between_members_as_percent_of_their_mean_size": 16.7}}}, {"quantity": "shift from free CF3COOH's C bonded to 3 F and C, in eV", "methods_and_checks": ["Plane-wave PAW DFT in VASP 6.6.1, as the difference of total energies with and without a core hole, corrected on a surface for the hole's periodic images. Each functional takes the same structure, which r²SCAN+rVV10 in our DFT code relaxed, mostly from a learned potential's proposal. Each element's binding energies are tied to one measured line, so the functionals' agreement on their size shows little, and it's their changes between members that test them. The runs have a frozen core, and on our test molecules r²SCAN's 2p shifts of Al, Si, P and S were on average 6 to 7% larger than all-electron PySCF's, by up to 0.6 eV, and some metals' were off by as large a share or more. A small shift whose initial- and final-state parts nearly cancel can be off by a larger one. A member with unlike atoms of an element gives the sort that its note names. Unless the quantity names an element, that atom can be of another element from one member to the next, as the one that binds comes first. Outside metals each face has its own zero, its vacuum level, so a change of binding energy between faces includes that of their potentials, and spectra wouldn't show it as it stands. Members can differ in their site and coverage, and their own records have the known errors."], "members": [{"member": "bare C54-TiSi₂(001)", "note": "1s of C in CF3COOH, bonded to 3 F and C; counted from free CF3COOH's C bonded to 3 F and C; its sort is unchecked against measurements", "RPBE": -2.88, "PBEsol": -2.85}, {"member": "bare CoSi₂(111), ending in a Si–Co–Si trilayer", "note": "1s of C in CF3COOH, bonded to 3 F and C; counted from free CF3COOH's C bonded to 3 F and C; its sort is unchecked against measurements", "r²SCAN": -1.92, "RPBE": -2.0, "PBEsol": -1.99}, {"member": "bare NiSi(010), in the setting Pnma, whose b is the shortest axis", "note": "1s of C in CF3COOH, bonded to 3 F and C; counted from free CF3COOH's C bonded to 3 F and C; its sort is unchecked against measurements", "r²SCAN": -2.66, "RPBE": -2.69, "PBEsol": -2.65}, {"member": "bare NiAl(110)", "note": "1s of C in CF3COOH, bonded to 3 F and C; counted from free CF3COOH's C bonded to 3 F and C; its sort is unchecked against measurements", "r²SCAN": -2.87, "RPBE": -2.9, "PBEsol": -2.83}, {"member": "bare RuAl(110)", "note": "1s of C in CF3COOH, bonded to 3 F and C; counted from free CF3COOH's C bonded to 3 F and C; its sort is unchecked against measurements", "r²SCAN": -2.65, "RPBE": -2.66, "PBEsol": -2.58}]}, {"quantity": "shift from the substrate's own line, of a surface atom that the species has changed, in eV", "methods_and_checks": ["Plane-wave PAW DFT in VASP 6.6.1, as the difference of total energies with and without a core hole, corrected on a surface for the hole's periodic images. Each functional takes the same structure, which r²SCAN+rVV10 in our DFT code relaxed, mostly from a learned potential's proposal. Each element's binding energies are tied to one measured line, so the functionals' agreement on their size shows little, and it's their changes between members that test them. The runs have a frozen core, and on our test molecules r²SCAN's 2p shifts of Al, Si, P and S were on average 6 to 7% larger than all-electron PySCF's, by up to 0.6 eV, and some metals' were off by as large a share or more. A small shift whose initial- and final-state parts nearly cancel can be off by a larger one. A member with unlike atoms of an element gives the sort that its note names. Unless the quantity names an element, that atom can be of another element from one member to the next, as the one that binds comes first. Outside metals each face has its own zero, its vacuum level, so a change of binding energy between faces includes that of their potentials, and spectra wouldn't show it as it stands. Members can differ in their site and coverage, and their own records have the known errors."], "members": [{"member": "bare C54-TiSi₂(001)", "note": "2p3/2 of surface Ti bonded to 8 Si, and to O of the species; its sort is unchecked against measurements", "r²SCAN": 0.56, "RPBE": 0.52, "PBEsol": 0.53}, {"member": "bare CoSi₂(111), ending in a Si–Co–Si trilayer", "note": "2p3/2 of surface Si bonded to 3 Co and 2 Si, and to O of the species; its sort is unchecked against measurements", "r²SCAN": 0.37, "RPBE": 0.32, "PBEsol": 0.32}, {"member": "bare NiSi(010), in the setting Pnma, whose b is the shortest axis", "note": "2p3/2 of surface Ni bonded to 4 Si, and to O of the species; its sort is unchecked against measurements", "r²SCAN": -0.96, "RPBE": -0.95, "PBEsol": -0.94}, {"member": "bare NiAl(110)", "note": "2p3/2 of surface Ni bonded to 6 Al and 4 Ni, and to C of the species; its sort is unchecked against measurements", "r²SCAN": 0.23, "RPBE": 0.19, "PBEsol": 0.17}, {"member": "bare RuAl(110)", "note": "3d5/2 of surface Ru bonded to 6 Al and 4 Ru, and to C and O of the species; its sort is unchecked against measurements", "r²SCAN": 0.54, "RPBE": 0.5, "PBEsol": 0.5}], "agreement": {"margin": 0.1, "all methods": {"on_each_member's_sign": {"agree": 5, "disagree": 0}, "on_each_pair's_order": {"agree": 9, "disagree": 0, "too_close_to_tell": 1}}, "RPBE against r²SCAN": {"on_each_member's_sign": {"agree": 5, "disagree": 0}, "on_each_pair's_order": {"agree": 9, "disagree": 0, "too_close_to_tell": 1}, "mean_difference": -0.032, "mean_absolute_difference_as_percent_of_the_mean_size": 6.8, "mean_absolute_difference_in_changes_between_members_as_percent_of_their_mean_size": 3.6}, "PBEsol against r²SCAN": {"on_each_member's_sign": {"agree": 5, "disagree": 0}, "on_each_pair's_order": {"agree": 9, "disagree": 0, "too_close_to_tell": 1}, "mean_difference": -0.032, "mean_absolute_difference_as_percent_of_the_mean_size": 7.5, "mean_absolute_difference_in_changes_between_members_as_percent_of_their_mean_size": 5.4}}}]}